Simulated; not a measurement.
{"formula": "Sr2In3Ga4Al", "space_group": "P-4m2", "property": "electric field gradients and quadrupole couplings", "method": {"name": "r²SCAN", "program": "dft", "known_error": "In our tests on 74 crystals, 83 quadrupole couplings of various elements lay typically 10% from the measured ones, and within 25% four times in five, though small ones can be far off."}, "notes": ["The gradients are for atoms at rest. Vzz is the tensor's principal value of largest size. A coupling is the size of eQVzz/h, for the isotope's tabulated quadrupole moment Q (Stone, IAEA, INDC(NDS)-0833, 2021). A site's number counts its element's sites in the structure's order.", "Spin–orbit coupling is left out, which can move the gradients at and beside In. In our tests it moved some heavy elements' by next to nothing, and Bi's in Bi₂Se₃ by over half."], "values": {"sites": {"Sr": {"Vzz_1e21_V_per_m2": 1.59, "asymmetry": 0.21, "isotope": "87Sr", "quadrupole_coupling_size_MHz": 11.7, "highest_NQR_line_MHz": 1.95}, "In1": {"Vzz_1e21_V_per_m2": -8.03, "asymmetry": 0.0, "isotope": "115In", "quadrupole_coupling_size_MHz": 150, "highest_NQR_line_MHz": 25.0}, "In2": {"Vzz_1e21_V_per_m2": -3.31, "asymmetry": 0.09, "isotope": "115In", "quadrupole_coupling_size_MHz": 61.7, "highest_NQR_line_MHz": 10.3}, "Ga1": {"Vzz_1e21_V_per_m2": -5.88, "asymmetry": 0.0, "isotope": "69Ga", "quadrupole_coupling_size_MHz": 24.3, "highest_NQR_line_MHz": 12.2}, "Ga2": {"Vzz_1e21_V_per_m2": -5.85, "asymmetry": 0.0, "isotope": "69Ga", "quadrupole_coupling_size_MHz": 24.2, "highest_NQR_line_MHz": 12.1}, "Ga3": {"Vzz_1e21_V_per_m2": 1.27, "asymmetry": 0.53, "isotope": "69Ga", "quadrupole_coupling_size_MHz": 5.26, "highest_NQR_line_MHz": 2.75}, "Al": {"Vzz_1e21_V_per_m2": -1.79, "asymmetry": 0.0, "Vzz_axis": "along c", "isotope": "27Al", "quadrupole_coupling_size_MHz": 6.35, "highest_NQR_line_MHz": 1.91}}}, "structure": {"cell": {"a": 4.61, "c": 11.332}, "sites": [["Sr", "2g", 0, 0.5, 0.2487], ["In", "1a", 0, 0, 0], ["In", "2g", 0, 0.5, 0.6346], ["Ga", "1c", 0.5, 0.5, 0.5], ["Ga", "1d", 0, 0, 0.5], ["Ga", "2g", 0, 0.5, 0.8694], ["Al", "1b", 0.5, 0.5, 0]], "relaxed_in": "r²SCAN", "starting_structure": "a calculated one from the Alexandria database"}, "ground_state": {"method": "r²SCAN", "program": "dft", "energy_above_hull_meV_per_atom": 49, "magnetic_order": "none"}, "notes_on_the_results": {"notes": ["By Löwdin's projections, Al's p orbital along the axis of Vzz holds 0.73 electrons, and the two across it 0.59 each on average. These counts move charge from anions to cations, so they compare only between sites with like neighbours, and to about 0.03 electron. In our tests an imbalance of under 0.2 electron followed the gradient poorly.", "At Sr, In1, In2, Ga1, Ga2 and Ga3, a coarser mesh of k-points may change the gradient by up to a quarter, or by 0.04 × 10²¹ V/m² where it is small."]}, "run_times": {"this_property": ["r²SCAN single point with electric field gradients (10 atoms, 1,620 k-points): 28 s on 16 vCPUs (AMD EPYC).", "r²SCAN single point with electric field gradients (10 atoms, 768 k-points): 55 s on 4 vCPUs (AMD EPYC).", "r²SCAN single point (10 atoms, 384 k-points): 19 s on 4 vCPUs (AMD EPYC).", "Together these used 12 vCPU-minutes."]}}